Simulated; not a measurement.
{"subject": "Diffusion of Cl in place of Ni, with one Ni vacancy, along the Σ3 (112)[1-10] symmetric tilt boundary of NiAl (CsCl type)", "series": ["Vacancies, alone or with a guest, diffusing along the Σ3 (112)[1-10] symmetric tilt boundary of NiAl (CsCl type), in which the moving element changes", "Diffusion of Cl in place of Ni, with one Ni vacancy, along grain boundaries of NiAl (CsCl type), in which the boundary changes"], "method": "Plane-wave PAW r²SCAN, at a cutoff of 480 eV, with no spin–orbit coupling, zero-point energy, tunnelling or entropy. The periodic cell has 176 sites and one defect, 9.5 Å from its images. Its size is fixed, as are the atoms at its second boundary, 13.0 Å away. The perfect crystal's cell has 128 sites, and meshes that are about as dense. A learned potential proposed the defect's forms and the hops between them, some of several atoms at once, within about 4.5 Å of the boundary. An optimiser of ours then relaxed on r²SCAN's forces the forms that might be lowest, and the forms and saddles of the lowest routes, aiming at 0.03 eV/Å, on 5 k-points and with a Gaussian smearing of 0.25 eV. Those runs had no spin. It passed by those of the host's hops that the potential, corrected by the case's DFT results, put about 0.3 eV or more under their route's top. Hops in which atoms pass from site to site in a ring round the cell, or that take an antisite about half its width from the rest of the defect, were left out. Each relaxed hop was traced from end to end, in steps that move no atom by more than about 1 Å, so a short one may have no points but its ends and its top. No frequencies were calculated. Each energy is a single point on 29 k-points, with a search for lower electronic states, extrapolated from a smearing of 0.15 eV. There the program solves a few k-points and interpolates to the rest, and the search's trials take a coarser mesh. The other methods are such single points on r²SCAN's deciding structures, on 29 k-points, scaled to their own volume of NiAl: PBEsol (390 eV, lengths × 0.9993) and RPBE (390 eV, lengths × 1.0186). Lengths, charges and moments are r²SCAN's. A route is a chain of hops that carries Cl on without end, at least partly along the named direction, and its migration barrier is its highest point over that defect's lowest form. A guest and its vacancy or extra atom travel together, within about half the cell's width, so routes on which they part are left out. Of the host's atoms only Ni was sent from site to site, so forms and routes with antisites weren't sought, though any that turned up count. They could raise or lower the barrier. Each migration barrier counts from the lowest state in its own cell, so where the boundary binds the mover it can have a higher one than the crystal and still carry more.", "known_errors": "In random cases without a gap, a second search, twice as hard and on another potential, changed the easiest direction's value by 0.03 eV on average (2% of the mean value), and by over 0.1 eV in 4 of 32, and the other direction's by 0.02 eV on average (1% of the mean value), and by over 0.1 eV in 3 of 32. In tests, mostly of metals' grain boundaries, a new search in a cell of about twice the area changed the easiest direction's value by 0.15 eV on average (8% of the mean value), and by over 0.1 eV in 7 of 12, and the other direction's by 0.13 eV on average (6% of the mean value), and by over 0.1 eV in 3 of 11. One ordered boundary or interface at 0 K isn't a real one, which is more disordered and has many routes. ", "lab_check": "Too few measurements could be compared to pass or fail our migration barriers in conducting compounds. The mean error of r²SCAN was 1.56 eV for 3 loosely measured activation energies of guests in films of TiN (205% of their size, with all of ours too high). Such measurements disagree widely, and a film may have open gaps between its grains.", "clean_boundary": {"method": "r²SCAN", "crystal": "CsCl type", "sigma": 3, "disorientation_deg": 60.0, "energy_J_m2": 0.427, "excess_volume_A": 0.12, "roomiest_hole_radius_A": 1.81, "roomiest_hole_radius_in_the_bulk_A": 1.6, "repeat_in_coincidence_cells": 1, "found_by": "A search of 1,011 trials on interatomic potentials, ranked by the learned PET-MAD, varied the grains' slide, the boundary's number of atoms and its repeat, at the crystal's composition. r²SCAN relaxed the lowest candidates, and this is the lowest of those that ended soundly, or the simplest that ties with it."}, "doubts": ["Some of these results are doubtful; see the notes after them."], "in_the_perfect_crystal": [{"defect": "Cl in place of Ni, with one Ni vacancy", "searched": {"PET-MAD": {"starts": 20, "forms": 4, "paths": 14}, "r²SCAN": {"forms": 2, "paths": 1}}, "forms": [{"form": "A", "Cl": {"neighbours_A": {"Al": [2.33, 2.33, 2.34, 2.34]}, "next_atom_beyond_those_A": 3.0, "Voronoi_volume_A3": 14.9, "from_the_nearest_Ni_site_A": 0.77, "Bader_charge_e": -1.24}, "emptiest_Ni_site_before_it_was_emptied": {"neighbours_A": {"Al": [2.48, 2.48, 2.48, 2.48, 2.48, 2.48, 2.48, 2.48], "Ni": [2.86, 2.86, 2.86, 2.86, 2.86, 2.86]}, "next_atom_beyond_those_A": 4.05, "Voronoi_volume_A3": 11.7}, "nearest_atom_to_that_site_now_A": 2.09, "Cl_to_that_A": 2.09, "over_the_lowest_form_eV": {"r²SCAN": 0.0}}, {"form": "B", "Cl": {"neighbours_A": {"Al": [2.41, 2.44, 2.58, 2.58, 2.61, 2.61, 2.78, 2.81], "Ni": [2.82, 2.83, 2.95, 3.0, 3.14, 3.15]}, "next_atom_beyond_those_A": 3.77, "Voronoi_volume_A3": 13.3, "from_the_nearest_Ni_site_A": 0.26, "Bader_charge_e": -1.2}, "emptiest_Ni_site_before_it_was_emptied": {"neighbours_A": {"Al": [2.48, 2.48, 2.48, 2.48, 2.48, 2.48, 2.48, 2.48], "Ni": [2.86, 2.86, 2.86, 2.86, 2.86, 2.86]}, "next_atom_beyond_those_A": 4.05, "Voronoi_volume_A3": 11.7}, "nearest_atom_to_that_site_now_A": 2.33, "Cl_to_that_A": 4.31, "over_the_lowest_form_eV": {"r²SCAN": 0.52}}], "main_hops": [{"hop": 1, "between_forms": ["A", "B"], "atoms_that_move_A": [["Ni", 2.96], ["Cl", 0.97]], "Cl_at_the_top": {"neighbours_A": {"Al": [2.29, 2.31]}, "next_atom_beyond_those_A": 2.54, "Voronoi_volume_A3": 13.9}, "top_over_its_two_ends_eV": {"r²SCAN": [3.03, 2.51]}, "top_over_the_lowest_form_eV": {"r²SCAN": 3.03}}], "lowest_route_in_any_direction": {"hops_in_a_repeat": 5, "repeat_A": 2.86, "highest_hop": 1, "migration_barrier_eV": {"r²SCAN": 3.03, "PBEsol": 2.79, "RPBE": 2.58}}}], "at_the_boundary": [{"defect": "Cl in place of Ni, with one Ni vacancy", "searched": {"PET-MAD": {"starts": 76, "forms": 66, "paths": 655}, "r²SCAN": {"forms": 14, "paths": 15, "further_tops_looked_at": 5}}, "forms": [{"form": "A", "Cl": {"height_A": 0.0, "neighbours_A": {"Al": [2.35, 2.58, 2.69, 2.7], "Ni": [2.45, 2.78]}, "next_atom_beyond_those_A": 3.02, "Voronoi_volume_A3": 16.3, "from_the_nearest_Ni_site_A": 1.28}, "emptiest_Ni_site_before_it_was_emptied": {"height_A": 1.26, "neighbours_A": {"Al": [2.45, 2.45, 2.45, 2.46, 2.51, 2.54, 2.54], "Ni": [2.52, 2.82, 2.85, 2.85, 2.88, 2.88]}, "next_atom_beyond_those_A": 3.54, "Voronoi_volume_A3": 12.0}, "nearest_atom_to_that_site_now_A": 1.29, "Cl_to_that_A": 1.29, "over_the_lowest_form_eV": {"r²SCAN": 0.0}}, {"form": "B", "Cl": {"height_A": 1.08, "neighbours_A": {"Ni": [2.46, 2.55, 2.58], "Al": [2.48, 2.49, 2.57]}, "next_atom_beyond_those_A": 2.86, "Voronoi_volume_A3": 14.8, "from_the_nearest_Ni_site_A": 0.93}, "emptiest_Ni_site_before_it_was_emptied": {"height_A": 1.26, "neighbours_A": {"Al": [2.45, 2.45, 2.45, 2.46, 2.51, 2.54, 2.54], "Ni": [2.52, 2.82, 2.85, 2.85, 2.88, 2.88]}, "next_atom_beyond_those_A": 3.54, "Voronoi_volume_A3": 12.0}, "nearest_atom_to_that_site_now_A": 1.03, "Cl_to_that_A": 4.05, "host_atoms_well_off_their_sites": 1, "over_the_lowest_form_eV": {"r²SCAN": 0.88}}, {"form": "C", "Cl": {"height_A": 1.66, "neighbours_A": {"Ni": [2.24, 2.63, 2.81], "Al": [2.39, 2.43, 2.72, 2.89]}, "next_atom_beyond_those_A": 2.94, "Voronoi_volume_A3": 15.2, "from_the_nearest_Ni_site_A": 1.43}, "emptiest_Ni_site_before_it_was_emptied": {"height_A": 1.26, "neighbours_A": {"Al": [2.45, 2.45, 2.45, 2.46, 2.51, 2.54, 2.54], "Ni": [2.52, 2.82, 2.85, 2.85, 2.88, 2.88]}, "next_atom_beyond_those_A": 3.54, "Voronoi_volume_A3": 12.0}, "nearest_atom_to_that_site_now_A": 0.71, "Cl_to_that_A": 3.3, "host_atoms_well_off_their_sites": 1, "over_the_lowest_form_eV": {"r²SCAN": 1.02}}, {"form": "D", "Cl": {"height_A": 0.71, "neighbours_A": {"Ni": [2.18], "Al": [2.31]}, "next_atom_beyond_those_A": 2.56, "Voronoi_volume_A3": 13.6, "from_the_nearest_Ni_site_A": 0.62}, "emptiest_Ni_site_before_it_was_emptied": {"height_A": 1.26, "neighbours_A": {"Al": [2.45, 2.45, 2.45, 2.46, 2.51, 2.54, 2.54], "Ni": [2.52, 2.82, 2.85, 2.85, 2.88, 2.88]}, "next_atom_beyond_those_A": 3.54, "Voronoi_volume_A3": 12.0}, "nearest_atom_to_that_site_now_A": 2.25, "Cl_to_that_A": 4.31, "over_the_lowest_form_eV": {"r²SCAN": 1.11}}], "main_hops": [{"hop": 1, "between_forms": ["D", "one that isn't listed"], "atoms_that_move_A": [["Ni", 2.99], ["Cl", 1.39]], "Cl_at_the_top": {"height_A": 0.38, "neighbours_A": {"Ni": [2.16, 2.43], "Al": [2.27, 2.47, 2.7]}, "next_atom_beyond_those_A": 2.78, "Voronoi_volume_A3": 14.6}, "top_over_the_lowest_form_eV": {"r²SCAN": 2.79}}, {"hop": 2, "between_forms": ["A", "one that isn't listed"], "atoms_that_move_A": [["Ni", 3.25], ["Cl", 1.13]], "Cl_at_the_top": {"height_A": 0.73, "neighbours_A": {"Ni": [2.09], "Al": [2.27, 2.4]}, "next_atom_beyond_those_A": 2.73, "Voronoi_volume_A3": 13.6}, "top_over_the_lowest_form_eV": {"r²SCAN": 2.85}}, {"hop": 3, "between_forms": ["D", "D"], "atoms_that_move_A": [["Cl", 4.5]], "Cl_at_the_top": {"height_A": 1.28, "neighbours_A": {"Al": [2.1, 2.11], "Ni": [2.14, 2.44]}, "next_atom_beyond_those_A": 3.11, "Voronoi_volume_A3": 15.5}, "top_over_its_two_ends_eV": {"r²SCAN": [1.76, 1.76]}, "top_over_the_lowest_form_eV": {"r²SCAN": 2.87}}, {"hop": 4, "between_forms": ["C", "B"], "atoms_that_move_A": [["Ni", 3.13], ["Cl", 1.31]], "Cl_at_the_top": {"height_A": 1.81, "neighbours_A": {"Ni": [2.1, 2.24, 2.3], "Al": [2.34]}, "next_atom_beyond_those_A": 2.91, "Voronoi_volume_A3": 14.2}, "top_over_its_two_ends_eV": {"r²SCAN": [2.58, 2.72]}, "top_over_the_lowest_form_eV": {"r²SCAN": 3.61}}], "lowest_route_along_[1-10]": {"hops_in_a_repeat": 5, "repeat_A": {"[1-10]": 4.05, "[11-1]": 0.0}, "highest_hop": 3, "migration_barrier_eV": {"r²SCAN": 2.87, "PBEsol": 2.98, "RPBE": 2.66}}, "lowest_route_along_[11-1]": {"highest_hop": 4, "migration_barrier_eV": {"r²SCAN": 3.61, "PBEsol": 3.5, "RPBE": 3.27}}}], "result": {"in the perfect crystal": {"migration_barrier_eV": {"r²SCAN": 3.03, "PBEsol": 2.79, "RPBE": 2.58}}, "along [1-10]": {"migration_barrier_eV": {"r²SCAN": 2.87, "PBEsol": 2.98, "RPBE": 2.66}}, "along [11-1]": {"migration_barrier_eV": {"r²SCAN": 3.61, "PBEsol": 3.5, "RPBE": 3.27}}, "segregation_energy_eV_negative_if_bound": {"r²SCAN": -1.16, "PBEsol": -1.14, "RPBE": -1.06}, "easiest_top_over_the_lowest_state_in_the_perfect_crystal_eV": {"r²SCAN": 1.71, "PBEsol": 1.84, "RPBE": 1.6}, "easiest_direction_less_the_perfect_crystal_eV": {"r²SCAN": -0.16, "PBEsol": 0.19, "RPBE": 0.08}, "agreement": "The methods disagree on the sign. In r²SCAN the migration barrier is lower along the boundary. In PBEsol and RPBE the migration barrier is higher along the boundary. They span 0.35 eV, or 184% of the largest.", "with_the_segregation_energy_counted": {"about": "That difference plus the segregation energy is the change in the activation energy of the flux that this defect carries, while it's dilute and in equilibrium with the perfect crystal. A strongly bound one soon fills its sites, and then gains less. Another defect may carry more.", "easiest_direction_less_the_perfect_crystal_eV": {"r²SCAN": -1.31, "PBEsol": -0.96, "RPBE": -0.98}, "agreement": "The methods agree on the sign. In r²SCAN, PBEsol and RPBE that flux has a lower activation energy along the boundary. They span 0.35 eV, or 27% of the largest."}, "log10_rates": {"about": "The common logarithm of (kT/h) exp(−E/kT), per second, with that migration barrier as E. The prefactor is assumed, and entropies and correlation are left out, so it may be off by a few powers of ten. It's for a defect that is already there.", "at_100_C": {"easiest direction": {"r²SCAN": -25.9, "PBEsol": -27.4, "RPBE": -23.0, "spread": 4.4}, "perfect crystal": {"r²SCAN": -28.0, "PBEsol": -24.8, "RPBE": -22.0, "spread": 6.0}}, "at_400_C": {"easiest direction": {"r²SCAN": -8.3, "PBEsol": -9.2, "RPBE": -6.8, "spread": 2.4}, "perfect crystal": {"r²SCAN": -9.5, "PBEsol": -7.7, "RPBE": -6.2, "spread": 3.3}}}}, "structures": {"of": "Cl in place of Ni, with one Ni vacancy, at the boundary, relaxed in r²SCAN", "cell_A": [[8.0999, 4.9602, 0.0], [-8.0999, 4.9602, 0.0], [0.0, 0.0, 25.9508]], "boundary_at_z_A": 12.98, "symbols": "Al Al Al Al Al Al Al Al Al Al Al Al Ni Ni Ni Ni Ni Ni Ni Ni Ni Ni Ni Ni Al Al Al Al Al Al Al Al Al Al Al Al Al Al Al Al Al Al Al Al Al Al Al Al Al Al Al Al Al Al Al Al Al Al Al Al Al Al Al Al Al Al Al Al Al Al Al Al Al Al Al Al Al Al Al Al Al Al Al Al Al Al Al Al Al Al Al Al Al Al Al Al Al Al Al Al Ni Ni Ni Ni Ni Ni Ni Ni Ni Ni Ni Ni Ni Ni Ni Ni Ni Ni Ni Ni Ni Ni Ni Ni Ni Ni Ni Ni Ni Ni Ni Ni Ni Ni Ni Ni Ni Ni Ni Ni Ni Ni Ni Ni Ni Ni Ni Ni Ni Ni Ni Ni Ni Ni Ni Ni Ni Ni Ni Ni Ni Ni Ni Ni Ni Ni Ni Ni Ni Ni Ni Ni Ni Ni Cl", "lowest_form_A": [[-1.01, 5.8, 0.0], [-3.04, 7.44, 1.31], [-3.04, 7.44, 24.64], [3.04, 0.83, 0.0], [1.01, 2.48, 1.31], [1.01, 2.48, 24.64], [3.04, 5.8, 0.0], [1.01, 7.44, 1.31], [1.01, 7.44, 24.64], [7.09, 5.8, 0.0], [5.06, 7.44, 1.31], [5.06, 7.44, 24.64], [-1.01, 8.28, 0.0], [-3.04, 9.89, 1.26], [-3.04, 9.89, 24.69], [3.04, 3.32, 0.0], [1.01, 4.93, 1.26], [1.01, 4.93, 24.69], [3.04, 8.28, 0.0], [1.01, 9.89, 1.26], [1.01, 9.89, 24.69], [7.09, 8.28, 0.0], [5.06, 9.89, 1.26], [5.06, 9.89, 24.69], [-1.01, 9.1, 2.38], [-3.04, 5.79, 3.56], [-1.01, 7.45, 4.72], [-3.04, 9.11, 5.9], [-1.02, 5.79, 7.06], [-3.05, 7.45, 8.24], [-1.02, 9.12, 9.4], [-3.03, 5.78, 10.58], [-1.04, 7.52, 11.64], [-3.05, 9.14, 12.98], [-1.04, 7.52, 14.3], [-3.03, 5.78, 15.37], [-1.02, 9.12, 16.55], [-3.05, 7.45, 17.71], [-1.02, 5.79, 18.89], [-3.04, 9.11, 20.05], [-1.01, 7.45, 21.23], [-3.04, 5.79, 22.39], [-1.01, 9.1, 23.57], [3.04, 4.14, 2.38], [1.01, 0.83, 3.56], [3.04, 2.49, 4.72], [1.01, 4.15, 5.9], [3.04, 0.82, 7.06], [1.01, 2.48, 8.22], [3.04, 4.14, 9.38], [1.01, 0.8, 10.57], [3.02, 2.48, 11.64], [1.2, 4.03, 12.98], [3.02, 2.48, 14.31], [1.01, 0.8, 15.38], [3.04, 4.14, 16.57], [1.01, 2.48, 17.73], [3.04, 0.82, 18.89], [1.01, 4.15, 20.05], [3.04, 2.49, 21.24], [1.01, 0.83, 22.4], [3.04, 4.14, 23.57], [3.04, 9.1, 2.38], [1.01, 5.79, 3.56], [3.04, 7.45, 4.72], [1.01, 9.1, 5.9], [3.03, 5.79, 7.06], [1.02, 7.45, 8.24], [3.02, 9.1, 9.4], [1.01, 5.78, 10.54], [3.04, 7.44, 11.65], [1.0, 9.1, 12.98], [3.05, 7.44, 14.3], [1.02, 5.78, 15.41], [3.02, 9.1, 16.55], [1.02, 7.45, 17.71], [3.03, 5.78, 18.9], [1.01, 9.1, 20.05], [3.04, 7.45, 21.23], [1.01, 5.79, 22.39], [3.04, 9.1, 23.57], [7.09, 9.1, 2.38], [5.06, 5.79, 3.56], [7.09, 7.45, 4.72], [5.06, 9.11, 5.91], [7.09, 5.79, 7.05], [5.07, 7.45, 8.23], [7.09, 9.13, 9.45], [5.06, 5.78, 10.58], [7.09, 7.44, 11.64], [4.91, 9.06, 12.97], [7.09, 7.43, 14.31], [5.06, 5.78, 15.37], [7.09, 9.13, 16.5], [5.07, 7.45, 17.72], [7.09, 5.79, 18.9], [5.07, 9.11, 20.04], [7.09, 7.45, 21.23], [5.06, 5.79, 22.39], [7.09, 9.1, 23.57], [-1.01, 6.61, 2.35], [-3.04, 8.29, 3.58], [-1.01, 4.97, 4.73], [-3.04, 6.64, 5.88], [-1.01, 8.26, 7.09], [-3.03, 9.93, 8.22], [-1.01, 6.63, 9.38], [-3.06, 8.27, 10.63], [-3.19, 6.68, 12.97], [-3.06, 8.27, 15.32], [-1.01, 6.63, 16.57], [-3.03, 9.93, 17.73], [-1.01, 8.26, 18.86], [-3.04, 6.63, 20.07], [-1.01, 4.97, 21.22], [-3.04, 8.29, 22.37], [-1.01, 6.61, 23.6], [3.04, 1.64, 2.35], [1.01, 3.33, 3.58], [3.04, 0.01, 4.73], [1.01, 1.67, 5.87], [3.03, 3.3, 7.07], [1.0, 4.96, 8.23], [3.02, 1.65, 9.38], [1.03, 3.29, 10.57], [3.04, 0.05, 11.7], [0.96, 1.67, 12.97], [3.04, 0.04, 14.25], [1.03, 3.29, 15.38], [3.02, 1.65, 16.57], [1.0, 4.96, 17.72], [3.03, 3.3, 18.88], [1.01, 1.67, 20.08], [3.04, 0.01, 21.22], [1.01, 3.32, 22.37], [3.04, 1.64, 23.6], [3.04, 6.6, 2.35], [1.01, 8.29, 3.58], [3.04, 4.97, 4.73], [1.01, 6.63, 5.88], [3.04, 8.26, 7.08], [1.01, 9.92, 8.22], [3.06, 6.61, 9.38], [1.0, 8.24, 10.64], [3.02, 5.01, 11.69], [1.13, 6.64, 12.98], [3.02, 5.01, 14.26], [1.0, 8.24, 15.32], [3.06, 6.61, 16.57], [1.01, 9.92, 17.73], [3.04, 8.26, 18.88], [1.01, 6.63, 20.08], [3.04, 4.97, 21.22], [1.01, 8.28, 22.37], [3.04, 6.6, 23.6], [7.09, 6.61, 2.35], [5.06, 8.29, 3.58], [7.09, 4.97, 4.74], [5.06, 6.64, 5.87], [7.09, 8.26, 7.09], [5.07, 9.93, 8.26], [7.09, 6.62, 9.38], [5.05, 8.27, 10.59], [7.08, 5.02, 11.71], [5.12, 6.66, 12.97], [7.08, 5.02, 14.23], [5.05, 8.27, 15.36], [7.09, 6.62, 16.57], [5.07, 9.93, 17.7], [7.09, 8.26, 18.86], [5.06, 6.64, 20.08], [7.09, 4.97, 21.22], [5.06, 8.29, 22.37], [7.09, 6.61, 23.6], [-0.84, 5.18, 12.98]], "top_of_the_easiest_route_A": [[-1.01, 5.8, 0.0], [-3.04, 7.44, 1.31], [-3.04, 7.44, 24.64], [3.04, 0.83, 0.0], [1.01, 2.48, 1.31], [1.01, 2.48, 24.64], [3.04, 5.8, 0.0], [1.01, 7.44, 1.31], [1.01, 7.44, 24.64], [7.09, 5.8, 0.0], [5.06, 7.44, 1.31], [5.06, 7.44, 24.64], [-1.01, 8.28, 0.0], [-3.04, 9.89, 1.26], [-3.04, 9.89, 24.69], [3.04, 3.32, 0.0], [1.01, 4.93, 1.26], [1.01, 4.93, 24.69], [3.04, 8.28, 0.0], [1.01, 9.89, 1.26], [1.01, 9.89, 24.69], [7.09, 8.28, 0.0], [5.06, 9.89, 1.26], [5.06, 9.89, 24.69], [-1.01, 9.1, 2.37], [-3.04, 5.79, 3.53], [-1.01, 7.46, 4.7], [-3.04, 9.12, 5.87], [-1.0, 5.8, 7.01], [-3.04, 7.53, 8.08], [-1.01, 9.09, 9.41], [-3.04, 6.13, 10.13], [-1.0, 7.36, 11.67], [-3.04, 9.1, 13.03], [-1.0, 7.5, 14.3], [-3.04, 5.86, 15.49], [-1.01, 9.14, 16.57], [-3.04, 7.46, 17.75], [-1.0, 5.82, 18.93], [-3.04, 9.11, 20.07], [-1.01, 7.46, 21.25], [-3.04, 5.79, 22.41], [-1.01, 9.1, 23.58], [3.04, 4.14, 2.37], [1.01, 0.84, 3.54], [3.03, 2.5, 4.7], [1.01, 4.17, 5.88], [3.02, 0.84, 7.01], [0.98, 2.51, 8.21], [3.03, 4.13, 9.41], [1.06, 0.75, 10.61], [3.02, 2.4, 11.68], [0.96, 4.14, 12.98], [3.03, 2.53, 14.3], [0.99, 0.9, 15.4], [3.04, 4.18, 16.57], [1.0, 2.54, 17.74], [3.03, 0.86, 18.93], [1.02, 4.18, 20.07], [3.04, 2.5, 21.25], [1.01, 0.84, 22.41], [3.04, 4.14, 23.58], [3.04, 9.1, 2.36], [1.02, 5.8, 3.54], [3.04, 7.45, 4.68], [1.01, 9.13, 5.89], [3.04, 5.8, 7.04], [1.05, 7.47, 8.2], [3.02, 9.1, 9.34], [0.96, 5.71, 10.61], [3.03, 7.33, 11.69], [1.06, 9.1, 12.98], [3.02, 7.48, 14.33], [1.03, 5.86, 15.4], [3.01, 9.16, 16.62], [1.02, 7.5, 17.74], [3.04, 5.81, 18.94], [1.0, 9.14, 20.07], [3.03, 7.46, 21.27], [1.02, 5.8, 22.41], [3.04, 9.1, 23.58], [7.09, 9.1, 2.36], [5.06, 5.78, 3.53], [7.09, 7.45, 4.68], [5.06, 9.11, 5.84], [7.08, 5.8, 7.04], [5.06, 7.42, 8.11], [7.11, 9.1, 9.34], [5.06, 5.7, 10.6], [7.1, 7.32, 11.69], [5.06, 8.93, 13.66], [7.1, 7.48, 14.33], [5.06, 5.82, 15.4], [7.12, 9.16, 16.62], [5.06, 7.42, 17.9], [7.08, 5.81, 18.94], [5.06, 9.12, 20.11], [7.09, 7.46, 21.27], [5.06, 5.78, 22.43], [7.09, 9.1, 23.58], [-1.01, 6.61, 2.35], [-3.04, 8.28, 3.57], [-1.0, 4.98, 4.69], [-3.04, 6.62, 5.82], [-0.98, 8.28, 7.07], [-3.04, 9.94, 8.22], [-0.93, 6.63, 9.31], [-3.04, 8.32, 10.71], [-3.04, 6.68, 13.13], [-0.96, 5.05, 14.33], [-3.04, 8.34, 15.41], [-0.99, 6.67, 16.61], [-3.04, 9.93, 17.75], [-1.01, 8.29, 18.89], [-3.04, 6.63, 20.09], [-1.0, 4.99, 21.25], [-3.04, 8.28, 22.38], [-1.01, 6.61, 23.61], [3.04, 1.65, 2.35], [1.01, 3.34, 3.57], [3.03, 0.02, 4.69], [1.0, 1.7, 5.84], [3.0, 3.32, 7.07], [1.03, 4.99, 8.23], [2.96, 1.67, 9.31], [0.99, 3.24, 10.62], [1.0, 1.64, 12.99], [2.98, 0.09, 14.34], [1.02, 3.4, 15.36], [3.01, 1.71, 16.61], [1.04, 5.03, 17.75], [3.04, 3.33, 18.89], [1.0, 1.71, 20.09], [3.03, 0.03, 21.25], [1.02, 3.34, 22.38], [3.04, 1.65, 23.61], [3.04, 6.61, 2.33], [1.01, 8.3, 3.57], [3.04, 4.98, 4.72], [1.03, 6.66, 5.84], [3.04, 8.27, 7.0], [0.99, 9.95, 8.23], [3.04, 6.61, 9.39], [1.03, 8.2, 10.62], [3.0, 4.91, 11.73], [1.02, 6.6, 12.99], [3.03, 5.04, 14.26], [1.0, 8.36, 15.36], [3.05, 6.64, 16.62], [0.99, 9.99, 17.75], [3.02, 8.29, 18.93], [1.02, 6.67, 20.09], [3.04, 4.98, 21.25], [1.01, 8.3, 22.38], [3.04, 6.61, 23.62], [7.09, 6.61, 2.33], [5.06, 8.28, 3.55], [7.09, 4.98, 4.72], [5.06, 6.63, 5.81], [7.08, 8.27, 7.0], [5.06, 9.91, 8.13], [7.08, 6.61, 9.39], [5.06, 8.0, 10.36], [7.12, 4.91, 11.73], [5.06, 6.58, 12.98], [7.09, 5.04, 14.26], [5.06, 8.24, 15.76], [7.07, 6.64, 16.62], [5.06, 9.93, 17.82], [7.11, 8.29, 18.93], [5.06, 6.62, 20.16], [7.08, 4.98, 21.25], [5.06, 8.29, 22.4], [7.09, 6.61, 23.62], [-3.04, 4.71, 11.69]]}, "notes_on_the_results": {"doubts": ["For Cl in place of Ni, with one Ni vacancy, at the boundary: in this narrow cell it can travel through its periodic image, by a closed row of displaced atoms or by leaving a part of itself behind, which is no lone defect's route. Such forms, and the hops whose proposed paths do so, were set aside. "]}, "run_times": ["search for forms and paths on the learned potential PET-MAD, 2 runs (175 atoms): 1,332 to 2,989 s each on 16 vCPUs (Intel Xeon).", "r²SCAN relaxations of forms, paths and saddles in the DFT code, 38 runs (127 to 175 atoms): 188 to 5,238 s each on 8 vCPUs (AMD EPYC, AMD EPYC 9755, Intel Xeon).", "search for forms and paths on the learned potential PET-MAD, 13 runs (127 to 175 atoms): 3 to 868 s each on 8 vCPUs (AMD EPYC, Intel Xeon).", "r²SCAN single point, with a search for lower electronic states, in the DFT code, 11 runs (127 to 175 atoms): 33 to 58 s each on one H100.", "PBEsol stresses of the perfect crystal, for its lattice, in the DFT code (2 atoms): 5 s on 16 vCPUs (AMD EPYC).", "PBEsol single point, with a search for lower electronic states, in the DFT code, 4 runs (175 atoms): 23 to 24 s each on one H100.", "RPBE stresses of the perfect crystal, for its lattice, in the DFT code (2 atoms): 7 s on 16 vCPUs (AMD EPYC).", "RPBE single point, with a search for lower electronic states, in the DFT code, 4 runs (175 atoms): 22 to 33 s each on one H100.", "r²SCAN single point, with a search for lower electronic states, in the DFT code, 2 runs (128 to 176 atoms): 32 to 45 s each on one H200.", "PBEsol single point, with a search for lower electronic states, in the DFT code, 3 runs (127 to 176 atoms): 138 to 695 s each on 16 vCPUs (AMD EPYC, Intel Xeon).", "RPBE single point, with a search for lower electronic states, in the DFT code, 3 runs (127 to 176 atoms): 76 to 333 s each on 16 vCPUs (AMD EPYC, Intel Xeon).", "PBEsol single point, with a search for lower electronic states, in the DFT code (128 atoms): 17 s on one H200.", "RPBE single point, with a search for lower electronic states, in the DFT code (128 atoms): 20 s on one H200."]}